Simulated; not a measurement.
{"formula": "CsBiF6", "space_group": "R-3", "property": "point defect", "of": {"defect": "Ba on Cs's site"}, "method": {"name": "r²SCAN supercell at one k-point, searched from several starting structures in PBEsol, corrected for its size, and set against HSE06's band edges", "program": "VASP 6.6.1, with our DFT code for the band edges and the permittivity, and pydefect 0.10.1 for the correction"}, "notes": ["Charges from +1 to −3 were calculated, in a supercell of 48 atoms whose images lie 9.6 Å apart. There, at one mean-value k-point, away from Γ, VASP relaxed 18 defect structures with PBEsol, and then, with r²SCAN, the best at each charge that the defect held. A relaxation stops, often at its first step in the second functional, once it is predicted to gain under 4 meV more in the first or 8 meV in the second, and that gain is counted. One that runs out of steps may have up to 50 meV left. The size correction (after Kumagai and Oba) uses a static permittivity of 5.0 to 5.3 by axis.", "Only the nearest neighbours are listed, so longer bonds may be left out.", "The remaining notes are on the crystal's structure and ground state.", "The gap of a halide in r²SCAN is typically 25 to 35% too narrow, by our tests."], "caution": "Some of these results are doubtful; see the notes after them.", "values": {"stable_charges": null, "transition_levels": null, "formation_energy_with_fermi_level_at_valence_band_top_eV": null, "formation_energy_with_fermi_level_in_mid_gap_eV": null}, "structure": {"cell": {"a": 7.975, "c": 8.173}, "sites": [["Cs", "3a", 0, 0, 0], ["Bi", "3b", 0, 0, 0.5], ["F", "18f", 0.0503, 0.2229, 0.6456]], "relaxed_in": "r²SCAN", "starting_structure": "a measured one from the Crystallography Open Database"}, "ground_state": {"method": "r²SCAN", "program": "our DFT code", "energy_above_hull_meV_per_atom": 0, "magnetic_order": "none"}, "notes_on_the_results": {"notes": ["The band edges are HSE06's, by our DFT code, 5.4 eV apart. Aligned by the mean electrostatic potential, HSE06's valence-band top lies 1.10 eV below r²SCAN's, and its conduction-band bottom 0.41 eV above r²SCAN's, whose gap is 3.89 eV with the supercell's settings. These values leave out spin–orbit coupling, which widens the ground state's gap by 0.02 eV. Unless it is said below, a deep level stays put while those edges move, so its depth changes by that edge's shift.", "The defect's levels aren't settled, since at a charge of 0 a run didn't finish or didn't settle.", "The study goes on without counting those runs of the defect, so none of the numbers below is settled. As the Fermi level rises through the gap, the defect's charge goes from +1 to 0. (+1/0) lies 3.26 eV above the valence-band top and 2.13 eV below the conduction-band bottom: its electron traps itself on and around one Bi (one with 6 F neighbours). That comes from the closed shell's own orbital, counted from the band edge, which avoids the self-interaction that spreads such a carrier. This level moves with that edge, so HSE06's shift is no part of its depth. In our tests an electron that spreads this far over its neighbours came out up to 1 eV deeper than in HSE06, where that charge often wasn't stable. A missing state could only deepen the donor level.", "At a charge of +1, it has 12 F at 2.84 to 2.98 Å, where Cs had 12 F at 3.11 to 3.32 Å. At a charge of 0 the defect has the trapped electron. 27% of its orbital is on one Bi, with 72% in all on six F nearby. The Bi's 6 bonds to F, of 2.01 to 2.04 Å, lengthen by between 0.10 and 0.13 Å.", "Formation energy, not settled: −0.44 eV with the Fermi level in mid-gap (−3.13 eV at the valence-band top and 0.13 eV at the conduction-band bottom), under the conditions of growth that favour the defect most, with chemical potentials, counted from the elements at 0 K, of −10.66 eV for Ba and −5.59 eV for Cs, in equilibrium with F₂ gas at 1000 K and 1 bar, solid BiF₃ from the Materials Project and solid Ba₄Bi₃F₁₇ from the Materials Project. Where the energy is below zero, the defect would form until it had moved the Fermi level.", "At a charge of 0 the defect can capture a hole from the valence-band top, which frees 3.26 eV. Its luminescence isn't settled, since its levels aren't, so these numbers are only for information. The atoms then move, by 4.3 amu^½ Å in mass-weighted distance, and give 1.40 eV to phonons, so the emission peaks at 1.86 eV. Of that relaxation, 0.47 eV is the correction for the cell's size, mostly for the ions' polarisation beyond it. The motion and its forces are only those within the cell. By the forces that set off that motion, the phonons' mean energy is 49 meV, and so the Huang–Rhys factor is 29. That makes the band 0.62 eV wide at half its height in the cold, and 0.72 eV at 300 K. The two states' parabolas cross 0.62 eV up, which is the classical barrier to capture without light. Any error in HSE06's gap passes into these energies.", "At a charge of −1 the extra electrons spread widely from each of the search's usual starting structures that settled in PBEsol, whose conduction band lies too low. So four distorted starting structures were relaxed again at a k-point where that band lies 0.10 eV higher. None gave a settled structure with those electrons localised in the gap. A DX centre isn't ruled out.", "These further numbers aren't settled. A state at a charge of −2 isn't counted, since this method can't put a further, loosely held electron on the same footing as the trapped first one. If it is counted, then by r²SCAN's own states, at +1, −1, −2 and −3, without the trapped one, (+1/−2) lies 0.71 eV below the conduction-band bottom."], "on_the_method": {"known_error": "Twenty donors' levels were 0.15 eV from measured ones on average, but the seven deeper than 0.1 eV were 0.4 off and the worst 1.4; formation energies were 0.5 eV off for Schottky and Frenkel pairs, nearly all in halides, and a like calculation of neutral oxygen vacancies was 0.8 eV off."}}, "run_times": {"this_property": ["Our DFT code, r²SCAN single point (8 atoms, 81 k-points): 3 s on 4 vCPUs (AMD EPYC 9R45).", "Our DFT code, HSE06 single point with band energies (8 atoms, 54 k-points, bands at 1 k-point): 17 s on 16 vCPUs (Intel Xeon).", "Our DFT code, r²SCAN single point with band energies (8 atoms, 128 k-points, bands at 4 k-points): 7 s on 4 vCPUs (Intel Xeon).", "Our DFT code, r²SCAN DFPT Γ-point phonons, permittivity and Born charges with their ground state (8 atoms, 81 k-points, further k-points of its own for the field's response): 14 s on 16 vCPUs (AMD EPYC).", "pydefect, finite-size charge corrections, 25 runs: 2 to 3 s each on 4 vCPUs, summing to 61 s.", "Its runs, timed or not, include those on the perfect crystal, and any on an element, but not those behind its hull of competing phases."]}}